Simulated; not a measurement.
{"formula": "Sr3IrO6", "space_group": "P2_1/c", "property": "orbital make-up of the electronic states", "method": {"name": "r²SCAN, with Löwdin's projections of the states", "program": "our DFT code", "known_error": "In our tests on 61 crystals, our DFT code and VASP agreed within 0.05 eV on a centre and 1 point on a share nine times in ten, but another choice of orbitals often changes a share by 10 to 60% of itself, and typically moves a centre by 0.1 eV, or by 0.3 for an early metal's d and 0.7 for a metal's p."}, "notes": ["Our DFT code projects the states on free atoms' orbitals, made orthogonal by Löwdin's method, and our own script averages over energy, so counts and shares are approximate.", "A shell's centre is the mean energy of the middle 80% of its filled states, over all its element's atoms, and its marks are the means around their 10% and 90% points. Its count includes its share of the bonds, so a formally empty shell has one too.", "What a shell has below the lowest energy that is counted, as in the 2s bands of N, O and F, is left out, so its count can be short.", "Energies are from the valence-band top, and states are counted down to −12 eV. A shell may have gaps between its marks, so its centre is a mean and needn't be a level. Weight in a distant band can pull a mark far out, and the centre too.", "The shares of the highest filled and the lowest empty state are means over any states that are degenerate with them. Those within 0.3 eV can differ, since a flatter band nearby can outweigh that state.", "The rest of the states lies in shells that aren't named, such as most elements' outer s, or in no orbital, as between the atoms. Most metals' empty p shells aren't projected on, so their neighbours' counts and shares take in part of that weight.", "The empty d shell of Sr is projected on for the shares, and not for the counts.", "The d shell of Sr is wide enough to take in part of the neighbours' states, so its weight in the filled states can be too high.", "These states are calculated without spin–orbit coupling, which would split Ir 5d.", "The remaining notes are on the crystal's structure and ground state.", "With spin–orbit coupling a gap in r²SCAN is usually too narrow, so it needn't be nearer the real one than the gap without.", "The magnetic orders were compared without spin–orbit coupling, which is strong on Ir, and can change which is lowest.", "r²SCAN can choose the wrong magnetic order, or give one to a crystal that really has none."], "caution": "The crystal's structure or ground state is in some doubt; see the notes after the results.", "values": {"filled_shells": {"Ir 5d": {"electrons_per_atom": 6.0, "centre_eV": -4.93, "lower_mark_eV": -6.1, "upper_mark_eV": -0.3}, "O 2p": {"electrons_per_atom": 5.1, "centre_eV": -2.42, "lower_mark_eV": -5.4, "upper_mark_eV": -0.8}}, "shares_within_0.3_eV_of_the_valence_band_top_percent": {"O 2p": 58, "Ir 5d": 35, "Sr 4d": 4, "the rest": 3}, "shares_within_0.3_eV_of_the_conduction_band_bottom_percent": {"Ir 5d": 52, "O 2p": 37, "Sr 4d": 8, "the rest": 3}, "shares_of_the_highest_filled_state_percent": {"O 2p": 59, "Ir 5d": 35, "Sr 4d": 4, "the rest": 2}, "shares_of_the_lowest_empty_state_percent": {"Ir 5d": 55, "O 2p": 30, "Sr 4d": 13, "the rest": 3}}, "structure": {"cell": {"a": 5.816, "b": 6.056, "c": 10.134, "beta": 124.64}, "sites": [["Sr", "2a", 0, 0, 0], ["Sr", "4e", 0.2627, 0.0537, 0.7476], ["Ir", "2d", 0.5, 0, 0.5], ["O", "4e", 0.1821, 0.0419, 0.2812], ["O", "4e", 0.2757, 0.6762, 0.0451], ["O", "4e", 0.3921, 0.2355, 0.0609]], "relaxed_in": "r²SCAN", "starting_structure": "a calculated one from the Open Quantum Materials Database"}, "ground_state": {"method": "r²SCAN", "program": "our DFT code", "energy_above_hull_meV_per_atom": 14, "magnetic_order": "antiferromagnetic"}, "notes_on_the_results": {"notes": ["The remaining notes are on the crystal's structure and ground state.", "The crystal lies 14 meV per atom above another structure of this formula, one built by analogy with a form of Sr₃WO₆, in space group P1.", "Without a U, the gap in r²SCAN of a compound with moments on an open d shell can be several times too narrow."]}, "run_times": {"this_property": ["Our DFT code, r²SCAN single point with density of states, 2 runs (20 atoms, 100 k-points, 630-point k-mesh for the density of states, spin-polarised): 95 s to 2.0 min each on 16 vCPUs (AMD EPYC).", "Of these, the runs added for the analysis of the shells used 25 vCPU-minutes.", "Of these, the runs added for the analysis of the band edges used 33 vCPU-minutes."]}}